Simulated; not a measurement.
{"formula": "Na3Cu(AsO4)(CO3)", "space_group": "P2_1/m", "property": "magnetic ground state among collinear orders", "method": {"name": "r²SCAN+U (U = 3 eV on Cu)", "program": "dft", "known_error": "It can choose the wrong order, or give one to a crystal that really has none, and on three antiferromagnets of divalent Cu in our tests, r²SCAN with a U made the strongest coupling 1.3 to 1.9 times the measured one. Its competing phases and elements may have used any of our builds. Put on one zero, their energies agreed within 0.13 meV per atom in nine of ten, but about one magnetic run in fifty ended in another state."}, "notes": ["The moments are spins alone, and a site's is that within a sphere whose radius is about 0.4 of its atom's shortest bond.", "A label such as O3 counts that element's sites, in the structure's order.", "In our tests on ten oxides and oxychlorides of divalent Cu, the gap in r²SCAN with a U missed measured ones by 0.4 eV on average, and was from 1.0 too narrow to 0.4 too wide."], "caution": "Some of these results are doubtful; see the notes after them.", "values": {"magnetic_order": "antiferromagnetic", "kind_of_order_is_decided_in_this_method": true, "net_moment_μB_per_formula_unit": 0.0, "site_moments_μB": {"Cu": [0.73, -0.73], "O3": [0.05, -0.05], "O5": [0.05, -0.05], "O6": [0.04, -0.04]}, "list_of_orders": [{"order": "the ground state's order (spins opposed in half of the Cu–Cu pairs at 4.91 Å, half at 5.13 Å, none at 5.18 Å and half at 7.51 Å)", "energy_meV_per_magnetic_atom": -8.8}, {"order": "spins opposed in half of the Cu–Cu pairs at 4.91 Å, half at 5.13 Å, all at 5.18 Å and half at 7.51 Å", "energy_meV_per_magnetic_atom": -8.8}, {"order": "spins opposed in all of the Cu–Cu pairs at 4.91 Å, all at 5.13 Å, none at 5.18 Å and none at 7.51 Å", "energy_meV_per_magnetic_atom": -3.0}, {"order": "spins opposed in all of the Cu–Cu pairs at 4.91 Å, all at 5.13 Å, none at 5.18 Å and all at 7.51 Å", "energy_meV_per_magnetic_atom": -3.0}, {"order": "parallel spins", "energy_meV_per_magnetic_atom": 0}]}, "structure": {"cell": {"a": 5.176, "b": 6.604, "c": 9.151, "beta": 91.47}, "sites": [["Na", "2e", 0.2166, 0.25, 0.0879], ["Na", "4f", 0.2457, 0.4982, 0.7462], ["Cu", "2e", 0.7767, 0.25, 0.6504], ["C", "2e", 0.7131, 0.25, 0.9445], ["As", "2e", 0.3211, 0.25, 0.4219], ["O", "2e", 0.183, 0.25, 0.5839], ["O", "2e", 0.4834, 0.25, 0.8916], ["O", "2e", 0.6496, 0.25, 0.447], ["O", "2e", 0.7591, 0.25, 0.0834], ["O", "2e", 0.9101, 0.25, 0.8585], ["O", "4f", 0.2444, 0.0503, 0.3119]], "relaxed_in": "r²SCAN+U (U = 3 eV on Cu)", "starting_structure": "a calculated one from the Materials Project"}, "ground_state": {"method": "r²SCAN+U", "program": "dft", "energy_above_hull_meV_per_atom": 0}, "notes_on_the_results": {"notes": ["By their coarse meshes of k-points, the list's energies can be several meV off.", "Spins are opposed in half of the Cu–Cu pairs at 4.91 Å and in half at 5.13 Å. The spins form alternating (012) layers, 3.8 Å apart.", "This is the lowest state found from 11 collinear starts. The list's distances and energies, per Cu, are from rougher runs with fewer k-points, on the structure relaxed from parallel spins. With the full k-points, and relaxed only where that promised a gain, this state lies 8.8 meV per Cu below parallel spins. Relaxing this order promised next to no gain, so its structure is the one to which the parallel start relaxed. The list leaves out further states, from −3.0 up.", "The electrons with a U may settle in several states, and this is the lowest that a search found in this cell."]}}